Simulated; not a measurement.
{"subject": "A step of wet etching: the Si–O bond of Si(OSiH₃)₂F–OSiH₃, attacked in water by water, helped by H₂SO₄, with 3 further water molecules", "context": "The cluster is a free molecule that stands for one site of SiO₂, with no lattice to hold it. The etchant is met in hot sulfuric acid. Clusters and etchants are crossed systematically, so this needn't be a workable etch, and one step's rate isn't a film's etch rate.", "cluster_smiles": "F[Si:1](O[SiH3])(O[SiH3])[O:2][SiH3]", "etchant_smiles": "[OH2:3].OS(O)(=O)=O", "numbered_atoms": "1 is the centre, 2 leaves it, and 3 or an atom like it attacks. Protons on N, O, S and halogens are free to move, so the names are of the starting forms.", "total_charge": 0, "method": {"search": "A learned potential (OrbMol-v2), with a correction for the solvent that we fitted to DFT, searched at random for the complexes, intermediates and saddles, with protons passing directly or by way of the other molecules. It kept only paths on which the named etchant breaks the named bond, though a water may bind the centre too, and which leave the cluster's other bonds whole. So an attack by another of the molecules, on another bond or on a capping group may be faster. Most of that search ran on a quicker network that we taught to copy the potential, which then refined the lowest. All structures are closed shells, so no path by way of radicals, or of the solid's own electrons and holes, was searched.", "structures_and_vibrations": "B3LYP-D4 in PySCF, in a C-PCM continuum of water with SMD's radii (but at least 2 Å for metals), then converged the lowest candidates, followed each saddle downhill to both its ends by relaxations in short steps, and gave the vibrations, by differences of its forces. Its basis is def2-SVP on H to F, and def2-TZVP on heavier atoms without the main groups' f functions, with diffuse functions on N, chalcogens and halogens. Every structure, vibration and energy here is from DFT or beyond. ", "energies": "Final energies are single points by PySCF, in the def2-TZVPD basis with density fitting, in SMD's continuum of water at 25 °C, with SMD18's radii for Br and I and at least 2 Å for each metal. Elements past Kr have def2's scalar-relativistic core potentials, and there is no other relativity, no spin–orbit coupling and no counterpoise correction. The second continuum is C-PCM, with 1.2 times the van der Waals radii (1.32 Å for H, and at least 2.4 Å for metals) and no surface tensions. The values in a vacuum are on the same structures. There most ions with two or more negative charges don't bind their last electrons, which only the basis holds in. CCSD(T) is a composite estimate of its basis limit in a vacuum, with ωB97M-V's solvation energy added: Hartree–Fock in quadruple zeta, MP2's correlation extrapolated from triple and quadruple zeta (both by PySCF), and Psi4's DLPNO-CCSD(T) less its local MP2 in triple zeta, with its normal cut-offs, but for a tight one on pairs and looser ones on triples. The bases are jun-cc-pV(n+d)Z for H, B to F and Al to Cl, cc-pwCVnZ for the d block, and aug-cc-pwCVnZ less its highest diffuse shell for the heavier p block, with core potentials from Cu on. The d block's outer cores and the heavier p block's d shells are correlated, and other cores are frozen. On 14 small reactions of ours, the local approximation was 0.014 eV (0.6% of their mean size) from canonical CCSD(T) on average, and at most 0.04 eV (3%), and bound every complex a little too weakly.", "charges_and_bond_orders": "Charges, Wiberg's bond orders (both in intrinsic atomic orbitals) and frontier levels are ωB97M-V's in SMD. Atoms are numbered by their lines in that point's own structure, and angles are in degrees.", "free_energies": "A free energy adds to each method's energy the zero-point and thermal terms of a rigid rotor and harmonic oscillator, with Grimme's free-rotor entropy for soft modes, at 1 mol/L. Each state is the lowest arrangement that was found for it, with no symmetry number or entropy of conformers, so values are for one bond. Changes of conformer and of hydrogen bonds, the moves of protons away from an intermediate's centre or within the reactants' and products' complexes, and a metal's uptake of water are all taken to be fast.", "barriers_and_rates": "The barrier is the largest rise in free energy along the path, from the separate reactants, their complex, or any intermediate that is reached before that rise's top. B3LYP-D4, with estimated thermal terms, judges which minima off the path are so reached. But where such a minimum seemed deep enough to raise the barrier, and its way in lay within about 30 kJ/mol of that top, ωB97M-V at 25 °C settles it for all methods. Every method's barrier is along the path that is lowest by ωB97M-V, which needn't be its own lowest. Rates are Eyring's, with no tunnelling or recrossing. The continuum is that of pure water at 25 °C at every temperature, which is a rough stand-in for a hot or concentrated bath, and its own entropy is counted in the energy. Bringing molecules together costs a gas's entropy here, so a barrier from the separate reactants probably grows too fast with temperature, by roughly 15 kJ/mol in 100 K, and these rates give no reliable activation energy."}, "known_errors": "These calculations missed their check against measurements, in every method. On 31 measured rates of molecules in water, ωB97M-V's barriers are 13 kJ/mol (17%) off on average, which is over a hundredfold in rate. It orders 49 of 53 clearly different pairs of molecules' rates rightly, but its differences are about as far off as the measured ones are large. Against 19 etch rates of Si, Ge and their compounds, each taken as one site's barrier, it's 27 kJ/mol (30%) off, and orders only 16 of 21 clear pairs rightly, so it doesn't predict selectivities. Its 22 activation energies are 30 kJ/mol (51%) too low on average. No molecule tested an oxidation, fluoride's attack on Si, or any bond of Si or Ge but Si–O, and nothing tested HfO₂, ZrO₂, a low-k film or any III–V compound but AlN. For Si–O bonds, ωB97M-V's barriers are 13 kJ/mol (19%) too high on average for four methylsiloxanes with H₃O⁺ and OH⁻, but 30 (30%) too low against six etch rates of silica. Water's own path also runs in such a bath, so a barrier above water's doesn't mean that this etchant slows the step. In our own tests, three new searches in place of the one, with an earlier and less thorough way of following them up, moved 102 barriers by 4 kJ/mol (6%) on average, 13 of them by over 10, and by at most 26. Converging and vibrating the structures again in a triple-zeta basis on every atom moved 21 smaller cases' barriers by 1.2 kJ/mol (1.4%) on average, and by at most 4. The forces leave out the grid's response. Adding it, on a finer grid, moved 34 structures' free energies by 0.3 kJ/mol on average (0.4% of a typical barrier), and by at most 3.", "separate_reactants": {"about": "The zero of every level is the cluster alone at 1 mol/L, and the etchant together with its waters at 1 mol/L, each in the continuum. That leaves out the coming together of HSO₄⁻ and H₃O⁺ from a dilute bath, whose free energy is +13 kJ/mol by ωB97M-V at 1 mol/L, from three waters round each.", "cluster": {"centre": "Si2", "centre's_charge": 2.02, "centre's_neighbours": [{"atoms": "Si2–O7", "group": "O(Si), which leaves", "length_ang": 1.605, "bond_order": 0.75, "charge": -1.02, "hydrogen_bonds_accepted": 0}, {"atoms": "Si2–F1", "group": "F", "length_ang": 1.605, "bond_order": 0.63, "charge": -0.58, "hydrogen_bonds_accepted": 0, "angle_from_the_leaving_atom": 107}, {"atoms": "Si2–O3", "group": "O(Si)", "length_ang": 1.606, "bond_order": 0.75, "charge": -1.02, "hydrogen_bonds_accepted": 0, "angle_from_the_leaving_atom": 112}, {"atoms": "Si2–O5", "group": "O(Si)", "length_ang": 1.606, "bond_order": 0.75, "charge": -1.02, "hydrogen_bonds_accepted": 0, "angle_from_the_leaving_atom": 112}], "highest_filled_eV": -11.24, "lowest_empty_eV": 0.705}, "etchant_with_its_waters": {"molecules": "HSO₄⁻ + H₃O⁺ + 3 H₂O", "highest_filled_eV": -10.392}}, "mechanism": "associative: the centre takes a new group, and the bond breaks afterwards", "lowest_path_found": [{"point": "the reactants' complex", "molecules": "Si₄H₉O₃F + HSO₄⁻ + H₃O⁺ + 3 H₂O", "free_energy_at_25_C_kJ_per_mol": {"ωB97M-V": 31.3, "PBE0-D3(BJ)": 32.9, "r²SCAN-D4": 30.4, "LC-ωPBE-D3(BJ)": 30.6, "ωB97M-V in C-PCM": 32.5}, "energy_without_thermal_terms_by_ωB97M-V_kJ_per_mol": -37.1, "centre": "Si2", "centre's_charge": 2.0, "centre's_neighbours": [{"atoms": "Si2–O7", "group": "O(Si), which leaves", "length_ang": 1.629, "bond_order": 0.71, "charge": -1.0, "hydrogen_bonds_accepted": 1}, {"atoms": "Si2–F1", "group": "F", "length_ang": 1.612, "bond_order": 0.62, "charge": -0.58, "hydrogen_bonds_accepted": 0, "angle_from_the_leaving_atom": 106}, {"atoms": "Si2–O3", "group": "O(Si)", "length_ang": 1.593, "bond_order": 0.77, "charge": -1.01, "hydrogen_bonds_accepted": 0, "angle_from_the_leaving_atom": 111}, {"atoms": "Si2–O5", "group": "O(Si)", "length_ang": 1.6, "bond_order": 0.77, "charge": -1.01, "hydrogen_bonds_accepted": 0, "angle_from_the_leaving_atom": 113}]}, {"point": "saddle 1", "what": "Between the two ends of its descents, Si2–O9 forms.", "unstable_mode_per_cm": "88i", "that_mode_mostly_changes": ["Si2–O9"], "free_energy_at_25_C_kJ_per_mol": {"ωB97M-V": 63.2, "PBE0-D3(BJ)": 69.5, "r²SCAN-D4": 65.5, "LC-ωPBE-D3(BJ)": 65.7, "ωB97M-V in C-PCM": 65.8}, "energy_without_thermal_terms_by_ωB97M-V_kJ_per_mol": -8.0, "centre": "Si2", "centre's_charge": 1.94, "centre's_neighbours": [{"atoms": "Si2–O7", "group": "O(Si), which leaves", "length_ang": 1.621, "bond_order": 0.74, "charge": -1.01, "hydrogen_bonds_accepted": 0}, {"atoms": "Si2–F1", "group": "F", "length_ang": 1.657, "bond_order": 0.56, "charge": -0.61, "hydrogen_bonds_accepted": 0, "angle_from_the_leaving_atom": 97}, {"atoms": "Si2–O3", "group": "O(Si)", "length_ang": 1.652, "bond_order": 0.67, "charge": -0.99, "hydrogen_bonds_accepted": 1, "angle_from_the_leaving_atom": 119}, {"atoms": "Si2–O5", "group": "O(Si)", "length_ang": 1.62, "bond_order": 0.73, "charge": -1.01, "hydrogen_bonds_accepted": 0, "angle_from_the_leaving_atom": 122}, {"atoms": "Si2–O9", "group": "OH₂", "length_ang": 2.196, "bond_order": 0.24, "charge": -0.72, "hydrogen_bonds_accepted": 0, "angle_from_the_leaving_atom": 83}], "other_imaginary_modes_counted_as_real_per_cm": ["13i"]}, {"point": "intermediate 1", "what": "an adduct", "molecules": "Si₄H₁₁O₄F + HSO₄⁻ + H₃O⁺ + 2 H₂O", "free_energy_at_25_C_kJ_per_mol": {"ωB97M-V": 57.9, "PBE0-D3(BJ)": 62.9, "r²SCAN-D4": 58.2, "LC-ωPBE-D3(BJ)": 58.3, "ωB97M-V in C-PCM": 62.6}, "energy_without_thermal_terms_by_ωB97M-V_kJ_per_mol": -16.1, "centre": "Si2", "centre's_charge": 1.91, "centre's_neighbours": [{"atoms": "Si2–O7", "group": "O(Si), which leaves", "length_ang": 1.642, "bond_order": 0.71, "charge": -1.01, "hydrogen_bonds_accepted": 0}, {"atoms": "Si2–F1", "group": "F", "length_ang": 1.698, "bond_order": 0.51, "charge": -0.62, "hydrogen_bonds_accepted": 0, "angle_from_the_leaving_atom": 93}, {"atoms": "Si2–O3", "group": "O(Si)", "length_ang": 1.669, "bond_order": 0.65, "charge": -1.0, "hydrogen_bonds_accepted": 1, "angle_from_the_leaving_atom": 118}, {"atoms": "Si2–O5", "group": "O(Si)", "length_ang": 1.64, "bond_order": 0.72, "charge": -1.01, "hydrogen_bonds_accepted": 0, "angle_from_the_leaving_atom": 126}, {"atoms": "Si2–O9", "group": "OH₂", "length_ang": 1.927, "bond_order": 0.37, "charge": -0.69, "hydrogen_bonds_accepted": 0, "angle_from_the_leaving_atom": 85}], "imaginary_modes_counted_as_real_per_cm": ["17i"]}, {"point": "saddle 2", "what": "Between the two ends of its descents, H27 moves from O15 to O7 and H28 moves from O9 to O16.", "unstable_mode_per_cm": "531i", "that_mode_mostly_changes": ["O7–H27", "O15–H27"], "free_energy_at_25_C_kJ_per_mol": {"ωB97M-V": 75.2, "PBE0-D3(BJ)": 74.4, "r²SCAN-D4": 67.1, "LC-ωPBE-D3(BJ)": 68.7, "ωB97M-V in C-PCM": 81.4}, "energy_without_thermal_terms_by_ωB97M-V_kJ_per_mol": 15.3, "centre": "Si2", "centre's_charge": 1.93, "centre's_neighbours": [{"atoms": "Si2–O7", "group": "O(Si), which leaves", "length_ang": 1.828, "bond_order": 0.45, "charge": -0.91, "hydrogen_bonds_accepted": 1}, {"atoms": "Si2–F1", "group": "F", "length_ang": 1.681, "bond_order": 0.53, "charge": -0.62, "hydrogen_bonds_accepted": 0, "angle_from_the_leaving_atom": 175}, {"atoms": "Si2–O3", "group": "O(Si)", "length_ang": 1.642, "bond_order": 0.7, "charge": -1.0, "hydrogen_bonds_accepted": 0, "angle_from_the_leaving_atom": 88}, {"atoms": "Si2–O5", "group": "O(Si)", "length_ang": 1.666, "bond_order": 0.67, "charge": -1.0, "hydrogen_bonds_accepted": 1, "angle_from_the_leaving_atom": 90}, {"atoms": "Si2–O9", "group": "OH₂", "length_ang": 1.709, "bond_order": 0.6, "charge": -0.72, "hydrogen_bonds_accepted": 0, "angle_from_the_leaving_atom": 87}], "other_changing_bonds": [{"atoms": "O7–H27", "length_ang": 1.211, "bond_order": 0.41}, {"atoms": "O9–H28", "length_ang": 1.068, "bond_order": 0.56}, {"atoms": "O15–H27", "length_ang": 1.207, "bond_order": 0.42}, {"atoms": "O16–H28", "length_ang": 1.406, "bond_order": 0.26}]}, {"point": "intermediate 2", "what": "an adduct", "molecules": "Si₄H₁₁O₄F + HSO₄⁻ + H₃O⁺ + 2 H₂O", "free_energy_at_25_C_kJ_per_mol": {"ωB97M-V": 65.5, "PBE0-D3(BJ)": 66.5, "r²SCAN-D4": 64.2, "LC-ωPBE-D3(BJ)": 62.8, "ωB97M-V in C-PCM": 62.1}, "energy_without_thermal_terms_by_ωB97M-V_kJ_per_mol": -7.4, "centre": "Si2", "centre's_charge": 1.93, "centre's_neighbours": [{"atoms": "Si2–O7", "group": "OH(Si), which leaves", "length_ang": 1.946, "bond_order": 0.35, "charge": -0.84, "hydrogen_bonds_accepted": 0}, {"atoms": "Si2–F1", "group": "F", "length_ang": 1.681, "bond_order": 0.54, "charge": -0.62, "hydrogen_bonds_accepted": 0, "angle_from_the_leaving_atom": 178}, {"atoms": "Si2–O3", "group": "O(Si)", "length_ang": 1.641, "bond_order": 0.7, "charge": -1.01, "hydrogen_bonds_accepted": 0, "angle_from_the_leaving_atom": 85}, {"atoms": "Si2–O5", "group": "O(Si)", "length_ang": 1.652, "bond_order": 0.68, "charge": -1.0, "hydrogen_bonds_accepted": 1, "angle_from_the_leaving_atom": 87}, {"atoms": "Si2–O15", "group": "OH", "length_ang": 1.666, "bond_order": 0.7, "charge": -0.84, "hydrogen_bonds_accepted": 1, "angle_from_the_leaving_atom": 85}]}, {"point": "saddle 3", "what": "Between the two ends of its descents, Si2–O7 breaks.", "unstable_mode_per_cm": "127i", "that_mode_mostly_changes": ["Si2–O7"], "free_energy_at_25_C_kJ_per_mol": {"ωB97M-V": 67.6, "PBE0-D3(BJ)": 71.2, "r²SCAN-D4": 68.1, "LC-ωPBE-D3(BJ)": 68.8, "ωB97M-V in C-PCM": 65.1}, "energy_without_thermal_terms_by_ωB97M-V_kJ_per_mol": -3.5, "centre": "Si2", "centre's_charge": 1.96, "centre's_neighbours": [{"atoms": "Si2–O7", "group": "OH(Si), which leaves", "length_ang": 2.321, "bond_order": 0.18, "charge": -0.87, "hydrogen_bonds_accepted": 0}, {"atoms": "Si2–F1", "group": "F", "length_ang": 1.642, "bond_order": 0.58, "charge": -0.6, "hydrogen_bonds_accepted": 0, "angle_from_the_leaving_atom": 177}, {"atoms": "Si2–O3", "group": "O(Si)", "length_ang": 1.617, "bond_order": 0.73, "charge": -1.0, "hydrogen_bonds_accepted": 0, "angle_from_the_leaving_atom": 80}, {"atoms": "Si2–O5", "group": "O(Si)", "length_ang": 1.63, "bond_order": 0.71, "charge": -1.0, "hydrogen_bonds_accepted": 1, "angle_from_the_leaving_atom": 82}, {"atoms": "Si2–O15", "group": "OH", "length_ang": 1.645, "bond_order": 0.73, "charge": -0.85, "hydrogen_bonds_accepted": 1, "angle_from_the_leaving_atom": 78}]}, {"point": "the products' complex", "molecules": "Si₃H₇O₃F + HSO₄⁻ + SiH₄O + H₃O⁺ + 2 H₂O", "free_energy_at_25_C_kJ_per_mol": {"ωB97M-V": 43.3, "PBE0-D3(BJ)": 39.5, "r²SCAN-D4": 39.6, "LC-ωPBE-D3(BJ)": 42.7, "ωB97M-V in C-PCM": 47.0}, "energy_without_thermal_terms_by_ωB97M-V_kJ_per_mol": -27.9, "centre": "Si2", "centre's_charge": 2.0, "centre's_neighbours": [{"atoms": "Si2–O7", "group": "OH(Si), which leaves", "length_ang": 3.568, "bond_order": 0, "charge": -0.86, "hydrogen_bonds_accepted": 1}, {"atoms": "Si2–F1", "group": "F", "length_ang": 1.604, "bond_order": 0.63, "charge": -0.58, "hydrogen_bonds_accepted": 0}, {"atoms": "Si2–O3", "group": "O(Si)", "length_ang": 1.605, "bond_order": 0.75, "charge": -1.01, "hydrogen_bonds_accepted": 0}, {"atoms": "Si2–O5", "group": "O(Si)", "length_ang": 1.624, "bond_order": 0.73, "charge": -1.01, "hydrogen_bonds_accepted": 1}, {"atoms": "Si2–O15", "group": "OH", "length_ang": 1.614, "bond_order": 0.79, "charge": -0.89, "hydrogen_bonds_accepted": 1}]}], "barrier": {"at_25_C_kJ_per_mol": {"ωB97M-V": 75.2, "PBE0-D3(BJ)": 74.4, "r²SCAN-D4": 68.1, "LC-ωPBE-D3(BJ)": 68.8, "ωB97M-V in C-PCM": 81.4}, "range_over_the_methods_kJ_per_mol": 13.3, "that_range_as_percent_of_ωB97M-V's_barrier": 18, "by_ωB97M-V_it_runs": "from the separate reactants to saddle 2", "its_parts_by_ωB97M-V_kJ_per_mol": {"energy_in_a_vacuum": -18.4, "the_continuum": 33.7, "zero_point_energy": -2.8, "thermal_enthalpy": -2.6, "minus_T_times_entropy": 65.4}, "the_same_rise_by_the_structures'_B3LYP-D4_kJ_per_mol": 74.3}, "rates": [{"celsius": 25, "barrier_by_ωB97M-V_kJ_per_mol": 75.2, "log10_of_the_rate_per_second_with_1_mol_per_L_of_etchant_with_its_parts_together": {"ωB97M-V": -0.4, "PBE0-D3(BJ)": -0.2, "r²SCAN-D4": 0.9, "LC-ωPBE-D3(BJ)": 0.7, "ωB97M-V in C-PCM": -1.5}}, {"celsius": 80, "barrier_by_ωB97M-V_kJ_per_mol": 87.0, "log10_of_the_rate_per_second_with_1_mol_per_L_of_etchant_with_its_parts_together": {"ωB97M-V": 0.0, "PBE0-D3(BJ)": 0.1, "r²SCAN-D4": 1.0, "LC-ωPBE-D3(BJ)": 0.9, "ωB97M-V in C-PCM": -0.9}}, {"celsius": 160, "barrier_by_ωB97M-V_kJ_per_mol": 103.9, "log10_of_the_rate_per_second_with_1_mol_per_L_of_etchant_with_its_parts_together": {"ωB97M-V": 0.4, "PBE0-D3(BJ)": 0.5, "r²SCAN-D4": 1.2, "LC-ωPBE-D3(BJ)": 1.2, "ωB97M-V in C-PCM": -0.3}}], "another_path": {"mechanism": "associative: the centre takes a new group, and the bond breaks afterwards", "points": ["the reactants' complex", "saddle 1", "intermediate 1", {"point": "saddle 4", "what": "Between the two ends of its descents, H27 moves from O15 to O7.", "unstable_mode_per_cm": "471i", "that_mode_mostly_changes": ["O7–H27", "O15–H27"], "free_energy_at_25_C_kJ_per_mol": {"ωB97M-V": 71.1, "PBE0-D3(BJ)": 72.4, "r²SCAN-D4": 62.8, "LC-ωPBE-D3(BJ)": 67.8, "ωB97M-V in C-PCM": 67.2}, "energy_without_thermal_terms_by_ωB97M-V_kJ_per_mol": 9.0, "note": "By ωB97M-V, with the thermal terms, it lies under a neighbouring minimum, and so is no barrier from that side.", "centre": "Si2", "centre's_charge": 1.92, "centre's_neighbours": [{"atoms": "Si2–O7", "group": "O(Si), which leaves", "length_ang": 1.805, "bond_order": 0.47, "charge": -0.91, "hydrogen_bonds_accepted": 1}, {"atoms": "Si2–F1", "group": "F", "length_ang": 1.701, "bond_order": 0.51, "charge": -0.62, "hydrogen_bonds_accepted": 0, "angle_from_the_leaving_atom": 175}, {"atoms": "Si2–O3", "group": "O(Si)", "length_ang": 1.649, "bond_order": 0.69, "charge": -1.0, "hydrogen_bonds_accepted": 0, "angle_from_the_leaving_atom": 88}, {"atoms": "Si2–O5", "group": "O(Si)", "length_ang": 1.642, "bond_order": 0.71, "charge": -1.01, "hydrogen_bonds_accepted": 0, "angle_from_the_leaving_atom": 90}, {"atoms": "Si2–O9", "group": "OH₂", "length_ang": 1.723, "bond_order": 0.57, "charge": -0.72, "hydrogen_bonds_accepted": 0, "angle_from_the_leaving_atom": 87}], "other_changing_bonds": [{"atoms": "O7–H27", "length_ang": 1.217, "bond_order": 0.4}, {"atoms": "O15–H27", "length_ang": 1.198, "bond_order": 0.43}]}, {"point": "intermediate 3", "what": "an adduct", "molecules": "Si₄H₁₂O₄F⁺ + HSO₄⁻ + 3 H₂O", "free_energy_at_25_C_kJ_per_mol": {"ωB97M-V": 76.8, "PBE0-D3(BJ)": 75.8, "r²SCAN-D4": 70.7, "LC-ωPBE-D3(BJ)": 71.9, "ωB97M-V in C-PCM": 76.9}, "energy_without_thermal_terms_by_ωB97M-V_kJ_per_mol": 10.8, "centre": "Si2", "centre's_charge": 1.93, "centre's_neighbours": [{"atoms": "Si2–O7", "group": "OH(Si), which leaves", "length_ang": 1.881, "bond_order": 0.4, "charge": -0.85, "hydrogen_bonds_accepted": 0}, {"atoms": "Si2–F1", "group": "F", "length_ang": 1.675, "bond_order": 0.54, "charge": -0.62, "hydrogen_bonds_accepted": 0, "angle_from_the_leaving_atom": 176}, {"atoms": "Si2–O3", "group": "O(Si)", "length_ang": 1.639, "bond_order": 0.71, "charge": -1.0, "hydrogen_bonds_accepted": 0, "angle_from_the_leaving_atom": 85}, {"atoms": "Si2–O5", "group": "O(Si)", "length_ang": 1.655, "bond_order": 0.68, "charge": -1.0, "hydrogen_bonds_accepted": 1, "angle_from_the_leaving_atom": 89}, {"atoms": "Si2–O9", "group": "OH₂", "length_ang": 1.694, "bond_order": 0.62, "charge": -0.74, "hydrogen_bonds_accepted": 0, "angle_from_the_leaving_atom": 87}]}, {"point": "saddle 5", "what": "Between the two ends of its descents, H28 moves from O9 to O16.", "unstable_mode_per_cm": "364i", "that_mode_mostly_changes": ["O16–H28", "O9–H28"], "free_energy_at_25_C_kJ_per_mol": {"ωB97M-V": 74.7, "PBE0-D3(BJ)": 73.2, "r²SCAN-D4": 67.7, "LC-ωPBE-D3(BJ)": 69.5, "ωB97M-V in C-PCM": 74.7}, "energy_without_thermal_terms_by_ωB97M-V_kJ_per_mol": 11.2, "note": "By ωB97M-V, with the thermal terms, it lies under a neighbouring minimum, and so is no barrier from that side.", "centre": "Si2", "centre's_charge": 1.93, "centre's_neighbours": [{"atoms": "Si2–O7", "group": "OH(Si), which leaves", "length_ang": 1.898, "bond_order": 0.39, "charge": -0.85, "hydrogen_bonds_accepted": 0}, {"atoms": "Si2–F1", "group": "F", "length_ang": 1.676, "bond_order": 0.54, "charge": -0.62, "hydrogen_bonds_accepted": 0, "angle_from_the_leaving_atom": 177}, {"atoms": "Si2–O3", "group": "O(Si)", "length_ang": 1.64, "bond_order": 0.7, "charge": -1.0, "hydrogen_bonds_accepted": 0, "angle_from_the_leaving_atom": 85}, {"atoms": "Si2–O5", "group": "O(Si)", "length_ang": 1.657, "bond_order": 0.67, "charge": -1.0, "hydrogen_bonds_accepted": 1, "angle_from_the_leaving_atom": 89}, {"atoms": "Si2–O9", "group": "OH₂", "length_ang": 1.681, "bond_order": 0.65, "charge": -0.77, "hydrogen_bonds_accepted": 0, "angle_from_the_leaving_atom": 87}], "other_changing_bonds": [{"atoms": "O9–H28", "length_ang": 1.163, "bond_order": 0.45}, {"atoms": "O16–H28", "length_ang": 1.252, "bond_order": 0.38}]}, "intermediate 2", "saddle 3", "the products' complex"], "barrier_at_25_C_kJ_per_mol": {"ωB97M-V": 76.8, "PBE0-D3(BJ)": 75.8, "r²SCAN-D4": 70.7, "LC-ωPBE-D3(BJ)": 71.9, "ωB97M-V in C-PCM": 76.9}}, "net_reaction": {"about": "That bond's reaction with the neutral reagent, between separate molecules in the continuum with no explicit water, each at 1 mol/L but for water, which is pure. Against eight measured equilibria, ωB97M-V's net reactions are 28 kJ/mol (109%) too favourable for the four in which HF replaces a borate's OH, and 6 (47%) off on average for the rest.", "smiles": "F[Si](O[SiH3])(O[SiH3])O[SiH3] + O >> O[SiH3] + O[Si](F)(O[SiH3])O[SiH3]", "free_energy_at_25_C_kJ_per_mol": {"ωB97M-V": 5.2, "PBE0-D3(BJ)": 6.0, "r²SCAN-D4": 4.6, "LC-ωPBE-D3(BJ)": 7.8, "CCSD(T)": 7.5, "ωB97M-V in C-PCM": 6.1}, "energy_without_thermal_terms_by_ωB97M-V_kJ_per_mol": 18.9}, "other_saddles_or_held_points": {"about": "These are the structures' own B3LYP-D4 energies, with no thermal terms, above the reactants' complex. None is on the paths above.", "list": [{"between": ["intermediate 2", "an adduct"], "is_a_saddle": true, "energy_kJ_per_mol": 47.0, "changing_bonds_ang": ["O–H 1.19", "O–H 1.22"]}, {"between": ["the reactants' complex", "an adduct"], "is_a_saddle": true, "energy_kJ_per_mol": 52.9, "changing_bonds_ang": ["Si–O 1.88", "O–H 1.19", "O–H 1.23"]}]}, "starts_in_the_search": 9763, "series": ["Si–OSiH₃, with F or OSiH₃ on the centre, in which what changes is the number of OSiH₃ groups on the centre", "Si(OSiH₃)₂R–OSiH₃, in which what changes is the group R on the centre", "Si(OSiH₃)₂F–OSiH₃ with each etchant"], "structures_ang": {"the separate cluster": ["F -1.086 2.367 -0.563", "Si -0.433 0.937 -0.238", "O 0.934 1.213 0.558", "Si 2.558 0.988 0.772", "O -1.490 0.125 0.658", "Si -1.911 -0.629 2.069", "O -0.168 0.209 -1.644", "Si -0.313 -1.086 -2.662", "H 3.202 2.317 0.859", "H 2.765 0.236 2.030", "H 3.104 0.226 -0.376", "H -2.403 -1.984 1.737", "H -2.980 0.158 2.723", "H -0.724 -0.715 2.952", "H 1.004 -1.755 -2.765", "H -0.735 -0.583 -3.988", "H -1.322 -2.026 -2.122"], "the reactants' complex": ["F 3.987 0.483 0.633", "Si 2.487 0.370 0.055", "O 2.308 -1.104 -0.523", "Si 2.523 -2.720 -0.764", "O 2.370 1.529 -1.041", "Si 1.568 2.468 -2.140", "O 1.501 0.612 1.330", "Si 1.104 1.815 2.421", "O -2.661 0.011 1.742", "O -0.671 -2.065 -1.004", "S -0.945 -0.780 -1.908", "O -0.256 -1.066 -3.151", "O -2.401 -0.692 -2.066", "O -0.403 0.362 -1.168", "O -2.033 1.982 0.261", "O -4.115 -1.145 0.006", "O -0.453 -1.399 1.550", "H 3.962 -3.033 -0.585", "H 1.728 -3.479 0.225", "H 2.109 -3.057 -2.141", "H 2.531 3.517 -2.554", "H 1.181 1.673 -3.322", "H 0.394 3.111 -1.514", "H 0.610 2.996 1.678", "H 0.047 1.261 3.290", "H 2.305 2.170 3.208", "H -1.817 -0.540 1.776", "H -2.408 0.875 1.235", "H -1.550 2.739 0.626", "H -4.218 -2.100 0.143", "H -0.632 -1.835 -0.026", "H -1.393 1.498 -0.318", "H -3.530 -1.050 -0.787", "H -3.295 -0.497 1.096", "H -0.253 -2.119 2.170", "H 0.319 -0.793 1.566"], "saddle 1": ["F -2.989 1.726 0.839", "Si -1.482 1.038 0.852", "O -1.335 0.860 -0.784", "Si -1.161 1.845 -2.114", "O -1.846 -0.327 1.647", "Si -3.064 -1.370 2.027", "O -0.718 2.272 1.574", "Si 0.431 2.665 2.691", "O 0.514 0.122 0.905", "O 0.261 -1.673 -2.517", "S -0.516 -2.451 -1.540", "O -1.921 -1.710 -1.415", "O 0.104 -2.402 -0.208", "O -0.867 -3.781 -1.977", "O 2.675 -0.844 -1.902", "O 2.933 -2.551 -0.031", "O 2.462 1.397 -0.616", "H -1.877 3.120 -1.878", "H -1.741 1.118 -3.262", "H 0.275 2.111 -2.348", "H -2.508 -2.741 2.026", "H -3.581 -1.042 3.376", "H -4.160 -1.269 1.035", "H 1.764 2.741 2.051", "H 0.450 1.660 3.780", "H 0.070 3.992 3.239", "H 0.462 -0.794 0.554", "H 3.259 1.654 -0.124", "H 1.189 0.582 0.356", "H -1.779 -0.747 -1.213", "H 2.906 -1.509 -1.143", "H 1.740 -1.103 -2.186", "H 3.267 -2.185 0.803", "H 1.966 -2.657 0.098", "H 2.203 2.182 -1.126", "H 2.617 0.072 -1.467"], "intermediate 1": ["F -2.646 1.420 1.054", "Si -1.124 0.675 0.953", "O -1.174 0.546 -0.710", "Si -1.047 1.596 -1.992", "O -1.603 -0.670 1.759", "Si -3.036 -1.315 2.265", "O -0.343 1.964 1.605", "Si -0.757 3.461 2.168", "O 0.616 -0.153 0.936", "O 0.540 -1.678 -2.566", "S -0.180 -2.578 -1.652", "O -1.644 -1.977 -1.500", "O 0.423 -2.552 -0.307", "O -0.397 -3.908 -2.168", "O 2.899 -0.769 -1.848", "O 3.257 -2.630 -0.157", "O 2.514 1.308 -0.322", "H 0.376 1.944 -2.211", "H -1.818 2.827 -1.705", "H -1.594 0.900 -3.175", "H -2.741 -2.676 2.768", "H -3.619 -0.501 3.357", "H -3.998 -1.400 1.140", "H -1.692 3.351 3.312", "H -1.377 4.270 1.092", "H 0.497 4.111 2.614", "H 0.627 -1.046 0.506", "H 3.288 1.583 0.198", "H 1.326 0.394 0.509", "H -1.585 -1.026 -1.206", "H 3.165 -1.495 -1.155", "H 1.986 -1.053 -2.173", "H 3.602 -2.336 0.702", "H 2.299 -2.786 -0.015", "H 2.183 2.113 -0.754", "H 2.777 0.087 -1.320"], "saddle 2": ["F 0.725 1.518 -1.691", "Si 0.814 0.248 -0.593", "O 2.430 0.030 -0.780", "Si 3.667 0.662 -1.676", "O -0.264 -0.674 -1.466", "Si -0.210 -2.263 -1.973", "O 0.850 -1.023 0.721", "Si 2.230 -1.689 1.416", "O 0.190 1.310 0.593", "O -2.913 -0.120 -1.575", "S -3.588 0.755 -0.419", "O -2.943 0.353 0.836", "O -3.313 2.157 -0.739", "O -4.989 0.404 -0.511", "O -1.321 -1.558 1.639", "O -1.068 3.386 0.142", "O -0.008 0.800 3.079", "H 3.844 2.101 -1.371", "H 3.397 0.486 -3.123", "H 4.889 -0.084 -1.299", "H 1.203 -2.664 -2.156", "H -0.862 -3.136 -0.971", "H -0.943 -2.331 -3.255", "H 2.950 -2.534 0.443", "H 1.713 -2.531 2.520", "H 3.106 -0.631 1.958", "H -0.232 -1.316 1.179", "H -0.289 2.237 0.364", "H -1.921 -0.137 -1.515", "H 0.095 1.077 1.592", "H -1.615 -2.438 1.347", "H -1.986 -0.894 1.292", "H -0.699 3.934 -0.569", "H -1.918 3.017 -0.211", "H -0.449 1.526 3.550", "H -0.575 0.023 3.222"], "intermediate 2": ["F -0.559 3.001 -0.216", "Si -0.610 1.433 0.387", "O -1.813 1.731 1.463", "Si -2.759 2.997 1.946", "O -0.955 0.732 -1.068", "Si -2.307 0.138 -1.825", "O -0.622 -0.360 1.144", "Si -1.154 -0.766 2.699", "O 2.747 -0.421 0.870", "O 0.558 -4.576 -0.723", "S 0.787 -3.153 -0.633", "O 1.354 -2.750 -2.052", "O 1.805 -2.791 0.364", "O -0.440 -2.360 -0.444", "O 0.984 1.462 0.872", "O 1.316 -0.171 -2.497", "O 3.758 0.279 -1.339", "H -3.642 2.485 3.018", "H -3.577 3.487 0.812", "H -1.921 4.101 2.472", "H -3.149 1.271 -2.277", "H -3.082 -0.707 -0.889", "H -1.847 -0.650 -2.988", "H -0.556 0.195 3.644", "H -2.629 -0.756 2.767", "H -0.641 -2.133 2.933", "H 2.327 -1.325 0.704", "H 2.002 0.267 0.946", "H -0.483 -1.129 0.495", "H 2.940 0.169 -1.883", "H 3.247 -0.167 -0.007", "H 1.451 2.291 0.680", "H 1.330 -1.747 -2.211", "H 0.563 0.239 -2.018", "H 1.170 0.025 -3.436", "H 4.407 -0.340 -1.709"], "saddle 3": ["F -0.285 3.209 -0.326", "Si -0.478 1.690 0.266", "O -1.725 1.917 1.270", "Si -2.708 3.073 1.931", "O -0.786 0.870 -1.108", "Si -2.138 0.298 -1.902", "O -0.650 -0.439 1.173", "Si -1.427 -0.748 2.613", "O 2.571 -0.622 1.004", "O 0.363 -4.627 -0.906", "S 0.628 -3.213 -0.759", "O 1.298 -2.797 -2.133", "O 1.606 -2.919 0.302", "O -0.574 -2.382 -0.616", "O 1.023 1.480 0.906", "O 1.507 -0.198 -2.433", "O 3.857 0.064 -1.056", "H -3.574 2.393 2.918", "H -3.531 3.692 0.867", "H -1.885 4.107 2.599", "H -2.917 1.457 -2.395", "H -2.968 -0.500 -0.974", "H -1.658 -0.518 -3.034", "H -0.912 0.212 3.612", "H -2.896 -0.612 2.483", "H -1.104 -2.137 3.023", "H 2.119 -1.494 0.754", "H 1.877 0.107 1.038", "H -0.594 -1.172 0.501", "H 3.094 0.015 -1.682", "H 3.180 -0.371 0.196", "H 1.627 2.235 0.814", "H 1.366 -1.791 -2.238", "H 0.765 0.252 -1.976", "H 1.433 0.057 -3.367", "H 4.500 -0.591 -1.369"], "the products' complex": ["F -0.595 3.055 -2.032", "Si -0.624 1.878 -0.943", "O -1.882 2.109 0.027", "Si -3.463 1.903 0.465", "O 0.753 1.996 -0.090", "Si 1.269 2.458 1.430", "O -0.227 -0.639 1.555", "Si -1.015 -0.487 3.014", "O 2.095 -1.475 0.772", "O -1.248 -4.301 -1.184", "S -0.366 -3.156 -1.207", "O -0.022 -2.935 -2.722", "O 0.908 -3.387 -0.503", "O -1.007 -1.911 -0.730", "O -0.709 0.531 -1.828", "O 1.320 -0.821 -3.203", "O 2.820 0.178 -1.049", "H -3.752 0.455 0.580", "H -4.334 2.514 -0.565", "H -3.660 2.575 1.766", "H 1.854 3.814 1.328", "H 2.295 1.488 1.863", "H 0.123 2.466 2.363", "H -2.055 0.565 2.936", "H -1.646 -1.774 3.393", "H 0.023 -0.100 3.993", "H 1.696 -2.253 0.254", "H 1.291 -1.046 1.214", "H -0.657 -1.118 0.805", "H 3.736 0.500 -1.049", "H 2.447 -0.809 0.074", "H -0.846 -0.358 -1.410", "H 0.573 -2.099 -2.888", "H 2.018 -0.621 -2.542", "H 0.631 -0.156 -2.992", "H 2.254 0.961 -0.896"], "saddle 4": ["F 0.996 0.572 -2.207", "Si 1.215 0.030 -0.609", "O 2.835 0.334 -0.645", "Si 3.938 0.915 -1.728", "O 0.575 -1.451 -0.918", "Si -0.206 -2.172 -2.181", "O 1.383 -0.398 1.136", "Si 2.716 -0.082 2.107", "O 0.133 1.277 -0.118", "O -4.879 -1.086 0.390", "S -3.424 -0.407 0.305", "O -3.303 0.465 1.468", "O -2.460 -1.507 0.328", "O -3.493 0.290 -0.967", "O -0.451 -1.692 2.029", "O -1.649 2.258 -1.600", "O -0.870 1.571 2.174", "H 3.595 2.299 -2.133", "H 4.001 0.046 -2.927", "H 5.250 0.910 -1.042", "H 0.750 -2.435 -3.285", "H -0.739 -3.462 -1.687", "H -1.315 -1.333 -2.688", "H 3.874 -0.918 1.726", "H 2.272 -0.450 3.472", "H 3.059 1.354 2.062", "H 0.458 -1.041 1.598", "H -0.537 1.709 -0.788", "H -4.964 -1.626 1.199", "H -0.221 1.394 0.855", "H -0.731 -1.314 2.880", "H -1.236 -1.613 1.411", "H -1.444 2.239 -2.548", "H -2.363 1.593 -1.469", "H -0.987 2.511 2.379", "H -1.777 1.217 2.022"], "intermediate 3": ["F 1.056 1.477 -1.699", "Si 0.940 0.275 -0.538", "O 2.527 -0.128 -0.613", "Si 3.890 0.336 -1.432", "O -0.214 -0.581 -1.359", "Si -0.198 -1.983 -2.259", "O 0.841 -0.979 0.860", "Si 2.173 -1.676 1.652", "O 0.359 1.413 0.573", "O -2.866 0.177 -1.297", "S -3.567 0.895 -0.051", "O -3.024 0.243 1.152", "O -3.212 2.310 -0.114", "O -4.973 0.636 -0.269", "O -1.398 -1.926 1.449", "O -0.776 3.512 -0.087", "O -0.884 1.049 2.684", "H 4.186 1.763 -1.167", "H 3.708 0.118 -2.886", "H 4.992 -0.512 -0.926", "H -1.589 -2.232 -2.686", "H 0.687 -1.798 -3.432", "H 0.303 -3.100 -1.426", "H 2.894 -2.595 0.751", "H 1.562 -2.431 2.767", "H 3.045 -0.603 2.165", "H -0.111 -1.372 1.092", "H -0.043 2.342 0.238", "H -1.889 0.051 -1.193", "H -0.087 1.186 1.508", "H -1.639 -2.697 0.912", "H -2.086 -1.242 1.274", "H -0.552 3.842 -0.971", "H -1.694 3.150 -0.156", "H -1.748 0.804 2.278", "H -0.614 0.276 3.206"], "saddle 5": ["F 1.048 1.488 -1.714", "Si 0.935 0.294 -0.542", "O 2.521 -0.117 -0.622", "Si 3.878 0.341 -1.452", "O -0.218 -0.572 -1.360", "Si -0.188 -1.985 -2.239", "O 0.843 -0.985 0.857", "Si 2.179 -1.680 1.640", "O 0.363 1.426 0.561", "O -2.865 0.162 -1.309", "S -3.558 0.902 -0.074", "O -3.002 0.284 1.137", "O -3.210 2.321 -0.175", "O -4.965 0.640 -0.276", "O -1.410 -1.915 1.456", "O -0.802 3.445 -0.048", "O -0.860 1.035 2.747", "H 4.181 1.768 -1.194", "H 3.686 0.120 -2.904", "H 4.982 -0.508 -0.953", "H -1.535 -2.152 -2.824", "H 0.837 -1.875 -3.302", "H 0.136 -3.122 -1.347", "H 2.901 -2.591 0.733", "H 1.579 -2.445 2.755", "H 3.050 -0.608 2.157", "H -0.104 -1.370 1.093", "H -0.132 2.424 0.226", "H -1.885 0.044 -1.210", "H -0.026 1.181 1.482", "H -1.660 -2.676 0.908", "H -2.085 -1.219 1.282", "H -0.546 3.792 -0.919", "H -1.730 3.091 -0.143", "H -1.719 0.820 2.322", "H -0.620 0.241 3.250"]}, "run_times": ["search by a learned potential (OrbMol-v2) plus a model of solvation (36 atoms): 1,391 s on 32 vCPUs (AMD EPYC).", "convergence of saddles, with the descents to their ends, by B3LYP-D4 in C-PCM water, in PySCF, 8 runs (36 atoms): 875 to 2,859 s each on 16 vCPUs (AMD EPYC, Intel Xeon).", "relaxation of the lowest candidates by B3LYP-D4 in C-PCM water, in PySCF, 6 runs (36 atoms): 114 to 1,364 s each on 16 vCPUs (AMD EPYC).", "vibrations by B3LYP-D4 in C-PCM water, in PySCF, 20 runs (36 atoms): 779 to 1,700 s each on 32 vCPUs (AMD EPYC, Intel Xeon).", "def2-TZVPD single points in PySCF, in four functionals in SMD water, and in ωB97M-V also in C-PCM and a vacuum, 12 runs (36 atoms): 719 to 1,198 s each on 16 vCPUs (AMD EPYC, Intel Xeon).", "search by a learned potential (OrbMol-v2) plus a model of solvation, 3 runs (14 to 19 atoms): 109 to 861 s each on 16 vCPUs (AMD EPYC).", "relaxation of the lowest candidates by B3LYP-D4 in C-PCM water, in PySCF, 2 runs (17 to 19 atoms): 213 to 231 s each on 8 vCPUs (AMD EPYC).", "vibrations by B3LYP-D4 in C-PCM water, in PySCF, 3 runs (14 to 19 atoms): 130 to 285 s each on 16 vCPUs (AMD EPYC).", "search by a learned potential (OrbMol-v2) plus a model of solvation, 2 runs (3 to 6 atoms): 10 to 18 s each on 4 vCPUs (AMD EPYC).", "relaxation of the lowest candidates by B3LYP-D4 in C-PCM water, in PySCF, 3 runs (3 to 14 atoms): 17 to 327 s each on 4 vCPUs (AMD EPYC).", "vibrations by B3LYP-D4 in C-PCM water, in PySCF, 2 runs (3 to 6 atoms): 7 to 21 s each on 4 vCPUs (AMD EPYC).", "def2-TZVPD single points in PySCF, in four functionals in SMD water, and in ωB97M-V also in C-PCM and a vacuum, 5 runs (3 to 19 atoms): 18 to 340 s each on 4 vCPUs (AMD EPYC)."]}